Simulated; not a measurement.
{"material": "amorphous SiO₂/largely crystalline HfO₂ with an oxide layer of 50% Be and 50% Sn", "family": "dipole layers between amorphous silica and largely crystalline hafnia", "design": {"dopant": "Sn", "codopant": "Be", "share": 50}, "added_cations_1e14_per_cm2": {"Be": 3.63, "Sn": 3.63}, "method": "Learned potentials made this structure. NEP89 quenched the two films, and PET-MAD relaxed them, and then, with every mass set to 25 u, melted the middle of the stack at 5000 K, held it at 3200 K for 4.5 ps, cooled it to 1400 K in 9 ps and then to 100 K, and relaxed it. r²SCAN at 500 eV (PAW, Γ point, dipole correction) then relaxed it for up to 12 steps, towards 0.12 eV/Å. Atoms tagged 0 stayed where the potentials put them, and those tagged 2 moved as one body. The undoped stacks' and crystalline oxides' values were calculated beforehand in the DFT code, with the same PAW files. A threshold shift is the vacuum step of a blank, which is the same stack with a layer of HfO₂, less this stack's.", "check_against_measurements": "This method missed its check: for six elements, differences between mean shifts were 0.32 V off, where 0.25 was allowed and predicting no change gives 0.44. That supports a large change's direction, and not its size. The other quantities are unchecked. No measured shift was compared for Be. No measured shift was compared for Sn.", "limits": "There is no silicon channel, gate metal or fixed charge, and the layer was put at the interface by hand. The potentials have no explicit long-range electrostatics. PET-MAD's energies favour large dipoles more than r²SCAN's do, so it probably exaggerates differences between layers. The slab's free faces can set its gap. The melt's height is fixed by an assumed volume for each oxide, which the added thickness mostly repeats.", "note": "This is one small glass. Its step scatters from glass to glass by 0.6 to 1.2 V, depending on the layer, so only the mean of many is a prediction. A state's shares are as the DFT code divides it among the atoms, and another division would give other shares.", "zero_of_the_shifts": "The blank only adds HfO₂ to HfO₂, which should shift nothing, yet its vacuum step lies 0.26 ± 0.05 V from that of the stack with no layer, for an unknown cause. So the zero of these shifts is unsure by about that much, and those from the blank were mostly more negative than the measured ones.", "threshold_shift_of_all_cells_V": {"mean": -0.002, "standard_error": 0.074, "cells": 120, "mean_from_the_stack_with_no_layer": 0.257}, "r2SCAN": {"vacuum_step_hafnia_less_silica_eV": -1.331, "slab_gap_eV": 2.633, "highest_filled_state_shares": {"O": 0.93, "Si": 0.0, "Hf": 0.04, "Sn": 0.01, "Be": 0.02}, "lowest_empty_state_shares": {"O": 0.57, "Si": 0.02, "Hf": 0.04, "Sn": 0.36, "Be": 0.02}, "threshold_shift_V": 0.355, "largest_force_left_eV_per_angstrom": 0.066, "dopants": {"Be": {"effective_coordination_number": 3.28, "oxygen_bond_angstrom": 1.594, "share_of_its_oxygens_on_Si": 0.29, "share_of_its_oxygens_on_Hf": 0.57}, "Sn": {"effective_coordination_number": 4.66, "oxygen_bond_angstrom": 2.022, "share_of_its_oxygens_on_Si": 0.33, "share_of_its_oxygens_on_Hf": 0.5}}, "Si_O_Si_bridges": 45, "oxygens_on_one_Si": 6, "O_O_bonds": 0}, "structure_from_the_learned_potentials": {"cell_angstrom": [10.5, 10.5, 29.0], "elements": "O O O O O O Si O Si Si Si O O O O O Si Si Si O O O O O O Si Si Si O O O Si O O O O Si O O O O Si O O O O Si Si O O Si Si O O Si O O O O O Si Si Si Si O O O Si O O O Si O O Hf O O Hf O Hf O O O Hf O Hf O O O O Hf O Hf Hf Hf Hf O O O O O O Hf O O O Hf O Hf O O O O Hf O O Hf Hf O O O Hf O O Hf O Hf O O O Hf Hf O O O Hf Hf O O O O Hf O O O O Sn O Be O Be O Sn O O Be O Sn O O Be O O Sn", "tags": "10111001101101000101001001100010000101111001000010001111001111100101010121112212222122111221211121121122211112112222121221122112211122122111222111111111111111111111", "positions_angstrom": [[7.813, 2.669, 9.957], [5.072, 6.774, 6.703], [5.81, 5.916, 10.052], [7.955, 4.332, 11.991], [1.511, 8.197, 12.033], [7.881, 7.636, 6.366], [1.552, 8.604, 6.708], [6.005, 8.392, 11.109], [4.243, 5.524, 10.004], [4.148, 9.952, 6.541], [8.508, 0.133, 11.881], [3.479, 6.725, 10.786], [2.979, 3.093, 6.61], [3.606, 2.195, 12.625], [3.766, 5.393, 8.433], [9.77, 1.144, 8.798], [4.413, 2.364, 6.842], [5.957, 9.168, 12.554], [8.202, 1.289, 9.202], [4.08, 4.132, 10.828], [1.189, 4.68, 8.192], [5.832, 3.13, 6.534], [2.014, 0.198, 12.35], [2.469, 7.542, 7.573], [9.342, 5.638, 5.645], [1.966, 6.782, 11.385], [3.541, 0.658, 12.082], [9.357, 4.074, 6.092], [6.7, 7.83, 8.558], [0.802, 9.751, 7.572], [1.056, 6.644, 10.049], [0.252, 5.694, 9.053], [4.373, 0.968, 5.994], [9.897, 6.681, 8.053], [2.63, 5.498, 6.11], [9.939, 9.986, 12.254], [3.447, 0.871, 8.995], [8.193, 1.144, 16.514], [0.775, 9.837, 10.118], [5.997, 2.603, 11.849], [9.72, 5.762, 12.718], [7.42, 2.819, 6.814], [1.883, 1.278, 8.812], [4.917, 4.418, 13.374], [0.444, 3.66, 6.004], [4.423, 2.023, 8.43], [1.805, 4.212, 6.735], [0.62, 0.262, 8.811], [7.385, 9.903, 12.739], [3.784, 10.035, 8.134], [9.432, 7.019, 6.513], [6.34, 7.835, 6.98], [4.746, 10.242, 12.632], [9.752, 4.895, 10.089], [6.648, 7.3, 10.106], [1.822, 5.616, 12.464], [8.34, 2.939, 5.406], [7.462, 1.465, 7.747], [5.78, 8.196, 13.821], [3.819, 0.625, 10.505], [4.611, 3.382, 12.172], [8.904, 5.532, 11.302], [4.459, 4.939, 14.842], [3.541, 6.37, 7.158], [8.438, 3.956, 7.49], [8.005, 0.081, 10.289], [2.795, 9.296, 5.836], [7.542, 2.803, 11.537], [5.598, 9.187, 6.416], [8.526, 1.73, 12.25], [0.24, 7.899, 5.969], [0.942, 9.669, 11.714], [7.716, 3.104, 21.576], [8.078, 8.756, 15.934], [2.163, 6.593, 19.435], [0.37, 3.198, 17.288], [7.715, 10.106, 21.577], [3.877, 1.351, 22.073], [8.52, 9.92, 18.101], [1.212, 6.6, 23.168], [7.759, 1.353, 23.534], [10.244, 6.602, 21.775], [10.243, 3.102, 21.777], [7.321, 3.107, 19.533], [2.506, 4.85, 23.545], [1.212, 3.1, 23.169], [1.028, 8.379, 19.652], [4.731, 6.504, 15.101], [1.045, 1.513, 19.335], [7.759, 4.852, 23.532], [6.466, 3.099, 23.163], [3.518, 8.388, 19.921], [9.129, 4.851, 22.061], [2.306, 3.097, 19.456], [4.768, 4.89, 18.053], [7.2, 10.128, 19.6], [0.066, 1.35, 23.589], [1.03, 4.727, 19.6], [3.239, 9.126, 14.637], [5.32, 1.349, 23.594], [3.147, 9.766, 17.715], [7.893, 5.976, 15.182], [1.212, 10.099, 23.169], [0.065, 4.852, 23.591], [2.466, 6.604, 21.587], [3.075, 3.62, 17.651], [9.772, 1.346, 18.037], [8.806, 4.873, 19.963], [10.005, 8.299, 18.303], [10.242, 10.1, 21.778], [5.565, 10.367, 18.406], [3.64, 1.402, 19.763], [4.99, 10.1, 21.782], [6.466, 6.599, 23.162], [2.506, 1.354, 23.546], [5.319, 8.349, 23.594], [3.642, 0.03, 15.861], [9.129, 1.351, 22.061], [6.316, 1.415, 20.114], [2.464, 3.105, 21.586], [7.717, 6.604, 21.576], [7.408, 6.596, 19.43], [2.215, 1.427, 15.644], [2.507, 8.353, 23.543], [3.878, 8.35, 22.072], [8.848, 8.244, 19.957], [9.973, 4.891, 18.297], [5.319, 4.85, 23.594], [7.758, 8.352, 23.531], [6.252, 4.874, 19.484], [4.765, 8.406, 18.235], [2.064, 10.152, 19.338], [0.065, 8.349, 23.591], [4.99, 3.1, 21.782], [0.444, 10.115, 17.865], [6.466, 10.099, 23.163], [9.13, 8.35, 22.061], [6.096, 6.673, 17.651], [8.833, 1.401, 19.806], [6.278, 8.282, 19.664], [4.99, 6.599, 21.78], [3.877, 4.85, 22.073], [2.464, 10.106, 21.587], [3.623, 4.792, 19.9], [5.119, 8.709, 16.238], [5.245, 1.147, 15.554], [8.737, 4.567, 14.22], [5.326, 4.223, 16.062], [8.04, 10.087, 16.595], [3.584, 6.584, 18.018], [4.388, 8.124, 14.781], [8.522, 3.322, 17.932], [6.676, 7.428, 15.664], [2.88, 4.638, 14.999], [0.709, 6.583, 17.917], [5.137, 1.296, 19.044], [0.237, 4.293, 14.513], [6.586, 2.411, 16.164], [8.759, 6.555, 17.958], [7.59, 3.066, 14.58], [0.666, 5.22, 13.286], [5.78, 2.7, 18.083], [8.084, 6.818, 10.773], [1.846, 3.299, 15.945]]}, "structure_after_r2SCAN": {"cell_angstrom": [10.5, 10.5, 29.0], "elements": "O O O O O O Si O Si Si Si O O O O O Si Si Si O O O O O O Si Si Si O O O Si O O O O Si O O O O Si O O O O Si Si O O Si Si O O Si O O O O O Si Si Si Si O O O Si O O O Si O O Hf O O Hf O Hf O O O Hf O Hf O O O O Hf O Hf Hf Hf Hf O O O O O O Hf O O O Hf O Hf O O O O Hf O O Hf Hf O O O Hf O O Hf O Hf O O O Hf Hf O O O Hf Hf O O O O Hf O O O O Sn O Be O Be O Sn O O Be O Sn O O Be O O Sn", "tags": "10111001101101000101001001100010000101111001000010001111001111100101010121112212222122111221211121121122211112112222121221122112211122122111222111111111111111111111", "positions_angstrom": [[7.796, 2.66, 9.958], [5.072, 6.774, 6.703], [5.759, 5.914, 10.063], [7.909, 4.323, 11.961], [1.441, 8.199, 12.025], [7.881, 7.636, 6.366], [1.552, 8.604, 6.708], [5.917, 8.402, 11.068], [4.191, 5.526, 10.012], [4.148, 9.952, 6.541], [8.426, 0.109, 11.885], [3.433, 6.705, 10.832], [2.979, 3.093, 6.61], [3.52, 2.207, 12.591], [3.766, 5.393, 8.433], [9.77, 1.144, 8.798], [4.413, 2.364, 6.842], [5.852, 9.156, 12.524], [8.202, 1.289, 9.202], [3.985, 4.108, 10.765], [1.189, 4.68, 8.192], [5.832, 3.13, 6.534], [1.94, 0.229, 12.302], [2.469, 7.542, 7.573], [9.342, 5.638, 5.645], [1.903, 6.782, 11.392], [3.474, 0.67, 12.065], [9.357, 4.074, 6.092], [6.7, 7.83, 8.558], [0.802, 9.751, 7.572], [1.056, 6.666, 10.016], [0.252, 5.694, 9.053], [4.373, 0.968, 5.994], [9.897, 6.681, 8.053], [2.63, 5.498, 6.11], [9.872, 9.988, 12.247], [3.447, 0.871, 8.995], [7.817, 1.174, 16.41], [0.733, 9.827, 10.11], [5.913, 2.646, 11.808], [9.592, 5.827, 12.722], [7.42, 2.819, 6.814], [1.883, 1.278, 8.812], [4.75, 4.482, 13.295], [0.444, 3.66, 6.004], [4.423, 2.023, 8.43], [1.805, 4.212, 6.735], [0.62, 0.262, 8.811], [7.309, 9.836, 12.719], [3.784, 10.035, 8.134], [9.432, 7.019, 6.513], [6.34, 7.835, 6.98], [4.686, 10.272, 12.62], [9.741, 4.92, 10.1], [6.59, 7.3, 10.1], [1.675, 5.612, 12.447], [8.34, 2.939, 5.406], [7.462, 1.465, 7.747], [5.567, 8.173, 13.758], [3.803, 0.617, 10.501], [4.51, 3.396, 12.127], [8.847, 5.548, 11.285], [4.17, 4.969, 14.732], [3.541, 6.37, 7.158], [8.438, 3.956, 7.49], [7.975, 0.078, 10.278], [2.795, 9.296, 5.836], [7.465, 2.795, 11.526], [5.598, 9.187, 6.416], [8.397, 1.702, 12.276], [0.24, 7.899, 5.969], [0.876, 9.67, 11.707], [7.289, 3.153, 21.461], [7.741, 8.791, 15.85], [1.768, 6.642, 19.322], [0.009, 3.236, 17.179], [7.288, 10.154, 21.462], [3.45, 1.399, 21.958], [8.124, 9.959, 18.013], [0.785, 6.648, 23.053], [7.333, 1.401, 23.418], [9.817, 6.65, 21.659], [9.816, 3.15, 21.661], [6.912, 3.146, 19.423], [2.08, 4.899, 23.429], [0.785, 3.148, 23.054], [0.627, 8.427, 19.541], [4.35, 6.542, 15.0], [0.637, 1.569, 19.233], [7.332, 4.9, 23.416], [6.04, 3.148, 23.048], [3.11, 8.441, 19.804], [8.702, 4.899, 21.946], [1.907, 3.146, 19.342], [4.393, 4.942, 17.937], [6.783, 10.185, 19.489], [-0.361, 1.398, 23.474], [0.629, 4.768, 19.491], [2.955, 9.172, 14.488], [4.893, 1.398, 23.479], [2.75, 9.785, 17.59], [7.587, 6.048, 15.026], [0.786, 10.148, 23.054], [-0.362, 4.9, 23.475], [2.039, 6.652, 21.472], [2.694, 3.681, 17.533], [9.389, 1.402, 17.941], [8.403, 4.926, 19.842], [9.613, 8.344, 18.192], [9.815, 10.148, 21.663], [5.162, 10.426, 18.284], [3.237, 1.45, 19.637], [4.563, 10.148, 21.666], [6.039, 6.647, 23.047], [2.08, 1.402, 23.43], [4.892, 8.397, 23.479], [3.326, 0.052, 15.753], [8.703, 1.399, 21.946], [5.896, 1.463, 20.022], [2.038, 3.153, 21.471], [7.29, 6.652, 21.461], [7.026, 6.639, 19.316], [1.875, 1.437, 15.559], [2.08, 8.401, 23.428], [3.452, 8.398, 21.956], [8.45, 8.272, 19.84], [9.592, 4.931, 18.185], [4.892, 4.898, 23.479], [7.332, 8.4, 23.416], [5.853, 4.921, 19.371], [4.372, 8.45, 18.127], [1.665, 10.197, 19.212], [-0.362, 8.397, 23.476], [4.563, 3.148, 21.666], [0.054, 10.163, 17.764], [6.04, 10.147, 23.048], [8.703, 8.398, 21.946], [5.729, 6.711, 17.53], [8.415, 1.448, 19.693], [5.877, 8.326, 19.541], [4.564, 6.648, 21.664], [3.45, 4.898, 21.958], [2.038, 10.154, 21.472], [3.22, 4.837, 19.783], [4.782, 8.755, 16.136], [4.902, 1.219, 15.418], [8.51, 4.625, 14.179], [5.032, 4.283, 15.973], [7.679, 10.125, 16.505], [3.205, 6.634, 17.915], [4.086, 8.158, 14.686], [8.145, 3.357, 17.832], [6.352, 7.453, 15.6], [2.624, 4.54, 14.837], [0.331, 6.627, 17.813], [4.739, 1.352, 18.931], [0.007, 4.314, 14.484], [6.25, 2.459, 16.061], [8.374, 6.592, 17.836], [7.346, 3.138, 14.541], [0.505, 5.261, 13.282], [5.396, 2.731, 17.971], [8.023, 6.827, 10.757], [1.505, 3.312, 15.838]]}, "run_times": ["melt and quench of 2 cells with the learned potential PET-MAD, 64 runs (164 atoms): 2,167 to 7,486 s each on 4 vCPUs (AMD EPYC, Intel Xeon).", "r²SCAN relaxation, 128 runs (164 atoms): 135 to 988 s each on 16 vCPUs (AMD EPYC, Intel Xeon).", "HSE06 single point, 4 runs (164 atoms): 730 to 1,393 s each on 16 vCPUs (AMD EPYC, Intel Xeon)."]}